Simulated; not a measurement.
{"material": "amorphous La₃₁Zr₃₁Y₂₀Ta₁₈ oxide", "nominal_atomic_percent": {"La": 10.93, "O": 64.73, "Ta": 6.35, "Y": 7.05, "Zr": 10.93}, "how_its_cells_were_made": "The learned potential PET-MAD-S 1.6 cooled 6 melts of about 99 atoms (starting temperature 4000 to 4300 K) at 87 to 260 K/ps, with its pressure corrected to DFT's, to 45% of their starting temperature, and then to 300 K in a few ps. VASP, in r²SCAN+rVV10 without spin, then relaxed each glass's atoms and volume at 0 K. Springs kept the hot anions from pairing. So fast a quench leaves more disorder than a real glass has, and the composition may really crystallise or unmix.", "cell": "Number 3 of 6. One cell's values scatter about the glass's.", "atoms_in_the_cell": {"La": 10, "O": 65, "Ta": 7, "Y": 7, "Zr": 11}, "structure": {"method": "A learned potential's quench, last relaxed in r²SCAN+rVV10 by our DFT code.", "cubic_cell_side_angstrom": 11.298, "positions_angstrom": {"La": [[1.23, 6.78, 0.21], [10.74, 3.94, 11.07], [9.23, 8.2, 5.7], [4.92, 1.06, 0.23], [0.77, 2.25, 2.94], [5.41, 5.2, 5.35], [3.06, 11.05, 7.6], [9.5, 0.34, 0.52], [7.42, 11.03, 8.69], [3.67, 7.77, 2.8]], "O": [[4.82, 10.28, 10.36], [7.51, 9.24, 6.97], [0.16, 1.8, 0.65], [9.29, 2.1, 10.1], [2.55, 0.38, 0.9], [9.28, 7.41, 3.51], [8.66, 4.8, 9.82], [10.64, 5.85, 5.91], [8.73, 1.21, 3.06], [10.77, 1.93, 4.91], [3.32, 6.98, 9.25], [10.22, 6.37, 0.71], [4.96, 6.71, 6.96], [5.96, 1.94, 4.11], [0.8, 0.27, 8.61], [6.18, 5.02, 0.36], [4.69, 5.44, 2.73], [3.39, 5.82, 0.48], [3.93, 3.15, 0.76], [2.28, 0.47, 5.28], [7.32, 6.36, 6.3], [3.29, 6.77, 5.01], [9.68, 10.66, 9.37], [5.94, 7.79, 2.55], [0.54, 3.24, 6.86], [6.52, 6.11, 9.11], [6.2, 2.07, 9.59], [8.99, 6.89, 8.05], [0.39, 4.35, 4.15], [2.08, 9.36, 9.24], [11.15, 8.87, 7.48], [6.77, 2.09, 1.53], [4.86, 1.05, 6.95], [2.46, 9.72, 3.1], [7.2, 5.11, 3.31], [7.82, 7.14, 0.99], [0.82, 2.77, 9.52], [0.71, 5.45, 9.56], [4.04, 4.2, 9.17], [3.74, 3.53, 6.49], [0.17, 8.58, 1.66], [8.8, 3.53, 4.74], [5.07, 7.71, 11.08], [2.53, 9.25, 6.17], [8.98, 3.63, 1.39], [7.35, 11.23, 11.04], [8.86, 0.84, 7.0], [1.76, 6.11, 6.97], [2.96, 3.17, 3.4], [1.33, 4.15, 1.29], [0.37, 11.11, 2.75], [7.7, 10.62, 4.5], [10.85, 8.04, 9.97], [3.3, 1.4, 9.44], [10.53, 10.31, 5.21], [4.59, 8.96, 8.16], [1.97, 6.21, 2.75], [5.56, 10.67, 1.95], [9.44, 3.77, 7.35], [0.46, 10.57, 11.08], [2.66, 8.79, 0.52], [0.61, 8.03, 4.64], [7.28, 8.69, 9.65], [6.4, 3.86, 7.19], [8.8, 9.47, 1.34]], "Ta": [[3.14, 4.37, 1.85], [1.46, 10.2, 1.49], [10.5, 3.86, 5.59], [6.43, 6.08, 1.95], [3.77, 8.77, 10.11], [11.29, 9.73, 9.15], [9.68, 7.86, 1.82]], "Y": [[7.53, 3.2, 10.93], [8.66, 6.97, 10.22], [6.63, 9.26, 0.51], [2.01, 4.15, 8.18], [3.91, 1.93, 5.02], [10.42, 1.87, 8.19], [11.16, 6.69, 8.01]], "Zr": [[1.26, 6.2, 4.69], [6.49, 7.83, 7.85], [7.93, 3.16, 2.95], [1.22, 10.03, 4.74], [7.96, 5.03, 7.78], [1.52, 1.15, 10.44], [6.75, 0.39, 3.14], [4.76, 5.73, 10.23], [3.22, 7.55, 7.03], [9.27, 0.51, 5.09], [5.01, 2.71, 8.09]]}}, "density": {"method": "The volume that VASP's r²SCAN+rVV10 gave after the learned potential's quench.", "known_error": "It was 4% from the measured density (root mean square) in 45 oxide glasses and dense films.", "g_per_cm3": 6.13}, "thermal_conductivity": {"method": "Calculated by the harmonic theory of Allen and Feldman, in r²SCAN+rVV10 without spin, by our plane-wave PAW DFT code. That relaxed the cell's atoms again at its volume, to 0.003 eV/Å, and found its force constants by perturbation theory, at 500 eV and Γ. They were interpolated to 4×4×4 wavevectors, with the long-ranged forces of the Born charges. A mode's diffusivity sums its couplings to the others by the heat flux, and we gave that sum's delta function a Gaussian's standard deviation of 1 meV, which is four spacings of the lower half of the modes. The modes have Bose–Einstein statistics, and the structure is frozen at every temperature. Anharmonicity, the long free paths of sound waves, any electrons' heat and a film's interfaces are left out.", "known_error": "It usually reads low, and it failed its check on films. For about 55 bulk oxide glasses at room temperature, it gave a median 0.8 of the measured value, and 0.65 to 1.1 for eight in ten. About a quarter of those were measured as diffusivities, which we multiplied by our own heat capacities. For 19 oxide and nitride films the median was 0.8 too, but that range was 0.5 to 1.6, and it predicted the changes between one laboratory's films no better than assuming none. In–Zn and In–Ga–Zn oxides read 0.45 to 0.75, and no oxide of Hf or Zr could be checked. Other temperatures are nearly unchecked, and the cold values can be much lower still, as Si₃N₄'s was at 100 K.", "at_300_k_w_per_m_k": 0.783, "along_x_y_and_z_at_300_k_w_per_m_k": [0.804, 0.778, 0.768], "by_temperature_w_per_m_k": {"100 K": 0.41, "150 K": 0.557, "200 K": 0.661, "250 K": 0.733, "300 K": 0.783, "400 K": 0.845, "500 K": 0.879, "600 K": 0.899}}, "dielectric_response": {"method": "Perturbation theory in r²SCAN+rVV10 by our DFT code, on a shifted 2×2×2 mesh, with the ions' part from the harmonic modes at Γ. One soft mode can dominate that part in a cell.", "known_error": "These weren't themselves checked against measurements. In 356 oxide cells both constants were a median 2% above those of a method in VASP, whose static constant erred by about 25% against measured oxides. That one was 1.6 to 1.8 times too high for five of nine films with much La or Zr, and only 0.4 to 0.6 of the four highest measured constants, those of Nb₂O₅, SrTa₂O₆, LaLuO₃ and a bismuth borate.", "electronic_dielectric_constant": 4.22, "static_dielectric_constant": 22.5, "mean_born_charges_e": {"La": 4.25, "O": -2.51, "Ta": 5.74, "Y": 3.84, "Zr": 4.88}}, "notes_on_the_results": {"remarks": ["2 of the 6 melts showed Bragg peaks at first, and ended amorphous only when cooled again, faster."]}, "run_times": ["r²SCAN+rVV10 relaxation, perturbation theory with a field and Allen–Feldman sums in our DFT code (100 atoms): 644 s on 16 vCPUs (AMD EPYC)."]}